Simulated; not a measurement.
{"material": "amorphous Si₅₀B₂₂Mg₁₈Al₁₀ oxynitride with 20% N", "nominal_atomic_percent": {"Al": 3.99, "B": 8.77, "Mg": 7.17, "N": 12.03, "O": 48.12, "Si": 19.93}, "how_its_cells_were_made": "The learned potential PET-MAD-S 1.6 cooled 6 melts of about 100 atoms (starting temperature 4000 to 4400 K) at 110 to 120 K/ps, with its pressure corrected to DFT's, to 45% of their starting temperature, and then to 300 K in a few ps. VASP, in r²SCAN+rVV10 without spin, then relaxed each glass's atoms and volume at 0 K. Springs kept the hot anions from pairing. So fast a quench leaves more disorder than a real glass has, and the composition may really crystallise or unmix.", "cell": "Number 1 of 6. One cell's values scatter about the glass's.", "atoms_in_the_cell": {"Al": 4, "B": 8, "Mg": 7, "N": 12, "O": 47, "Si": 20}, "structure": {"method": "A learned potential's quench, last relaxed in r²SCAN+rVV10 by our DFT code.", "cubic_cell_side_angstrom": 10.499, "positions_angstrom": {"Al": [[3.02, 10.33, 1.6], [10.39, 1.53, 9.06], [4.79, 6.07, 4.68], [9.48, 4.05, 2.59]], "B": [[3.09, 7.61, 8.06], [7.73, 9.95, 9.99], [6.25, 3.71, 5.44], [6.9, 3.14, 2.46], [2.42, 6.36, 6.18], [6.19, 10.29, 8.09], [6.81, 7.58, 5.85], [4.64, 4.02, 3.45]], "Mg": [[0.45, 9.34, 3.49], [5.32, 3.59, 0.56], [0.38, 6.25, 4.29], [9.89, 1.79, 5.2], [7.97, 7.2, 3.42], [0.78, 3.91, 6.82], [10.42, 4.19, 10.18]], "N": [[2.03, 1.42, 1.53], [4.9, 4.05, 4.92], [4.31, 6.57, 2.96], [3.87, 2.61, 10.1], [5.7, 4.28, 2.52], [6.24, 0.06, 6.68], [4.42, 1.36, 4.73], [7.21, 9.48, 8.74], [3.21, 3.73, 3.36], [5.13, 0.35, 8.92], [1.65, 6.3, 2.37], [2.13, 2.45, 5.9]], "O": [[6.93, 6.73, 1.91], [3.46, 6.52, 8.79], [8.49, 9.09, 0.25], [8.28, 6.84, 8.87], [4.69, 2.35, 7.3], [9.05, 2.67, 9.46], [9.62, 3.63, 5.8], [6.14, 1.94, 2.57], [0.29, 7.89, 0.37], [0.0, 5.31, 8.5], [2.35, 8.88, 2.55], [10.42, 10.24, 1.66], [6.57, 10.33, 4.09], [5.76, 7.52, 9.62], [6.35, 2.76, 9.24], [6.31, 6.9, 4.79], [9.86, 7.65, 2.78], [3.51, 7.56, 0.66], [10.22, 8.05, 7.66], [1.33, 10.06, 6.42], [10.03, 2.55, 1.64], [0.59, 8.07, 5.05], [1.99, 4.09, 0.94], [10.43, 10.38, 9.57], [4.97, 5.52, 0.42], [3.62, 8.82, 8.14], [7.1, 4.7, 5.77], [8.84, 0.3, 5.55], [8.02, 3.34, 3.26], [2.63, 0.77, 8.17], [1.13, 2.64, 9.67], [0.24, 1.7, 7.35], [9.85, 5.37, 1.25], [0.4, 0.93, 3.73], [7.31, 3.26, 0.95], [9.0, 5.54, 4.04], [0.59, 4.19, 3.38], [6.39, 7.42, 7.12], [7.59, 0.74, 10.45], [4.56, 10.42, 2.34], [2.95, 9.96, 10.41], [6.65, 2.44, 5.66], [9.08, 6.11, 6.46], [3.69, 6.53, 5.89], [7.78, 8.5, 5.48], [2.04, 7.45, 7.12], [1.5, 5.49, 5.81]], "Si": [[5.42, 1.46, 6.13], [1.92, 4.52, 2.52], [2.34, 2.56, 0.29], [0.44, 1.31, 2.15], [9.59, 6.53, 7.95], [3.56, 10.21, 9.0], [0.1, 6.81, 1.6], [10.09, 9.4, 0.3], [6.99, 7.79, 8.6], [1.71, 1.12, 6.88], [3.0, 7.39, 2.22], [3.38, 2.77, 4.84], [7.44, 10.12, 5.46], [5.42, 0.75, 3.38], [8.67, 4.87, 5.49], [7.64, 2.32, 10.17], [0.79, 8.56, 6.54], [4.42, 6.81, 10.09], [4.89, 2.05, 8.9], [5.6, 5.92, 1.99]]}}, "density": {"method": "The volume that VASP's r²SCAN+rVV10 gave after the learned potential's quench.", "known_error": "It was 4% from the measured density (root mean square) in 45 oxide glasses and dense films.", "g_per_cm3": 2.65}, "thermal_conductivity": {"method": "Calculated by the harmonic theory of Allen and Feldman, in r²SCAN+rVV10 without spin, by our plane-wave PAW DFT code. That relaxed the cell's atoms again at its volume, to 0.003 eV/Å, and found its force constants by perturbation theory, at 500 eV and Γ. They were interpolated to 4×4×4 wavevectors, with the long-ranged forces of the Born charges. A mode's diffusivity sums its couplings to the others by the heat flux, and we gave that sum's delta function a Gaussian's standard deviation of 1.6 meV, which is four spacings of the lower half of the modes. The modes have Bose–Einstein statistics, and the structure is frozen at every temperature. Anharmonicity, the long free paths of sound waves, any electrons' heat and a film's interfaces are left out.", "known_error": "It usually reads low, and it failed its check on films. For about 55 bulk oxide glasses at room temperature, it gave a median 0.8 of the measured value, and 0.65 to 1.1 for eight in ten. About a quarter of those were measured as diffusivities, which we multiplied by our own heat capacities. For 19 oxide and nitride films the median was 0.8 too, but that range was 0.5 to 1.6, and it predicted the changes between one laboratory's films no better than assuming none. In–Zn and In–Ga–Zn oxides read 0.45 to 0.75, and no oxide of Hf or Zr could be checked. Other temperatures are nearly unchecked, and the cold values can be much lower still, as Si₃N₄'s was at 100 K.", "at_300_k_w_per_m_k": 1.03, "along_x_y_and_z_at_300_k_w_per_m_k": [1.07, 1.02, 0.99], "by_temperature_w_per_m_k": {"100 K": 0.454, "150 K": 0.673, "200 K": 0.829, "250 K": 0.942, "300 K": 1.03, "400 K": 1.14, "500 K": 1.2, "600 K": 1.25}}, "dielectric_response": {"method": "Perturbation theory in r²SCAN+rVV10 by our DFT code, on a shifted 2×2×2 mesh, with the ions' part from the harmonic modes at Γ. One soft mode can dominate that part in a cell.", "known_error": "These weren't themselves checked against measurements. In 356 oxide cells both constants were a median 2% above those of a method in VASP, whose static constant erred by about 25% against measured oxides. That one was 1.6 to 1.8 times too high for five of nine films with much La or Zr, and only 0.4 to 0.6 of the four highest measured constants, those of Nb₂O₅, SrTa₂O₆, LaLuO₃ and a bismuth borate.", "electronic_dielectric_constant": 2.73, "static_dielectric_constant": 6.47, "mean_born_charges_e": {"Al": 2.78, "B": 2.18, "Mg": 2.09, "N": -2.06, "O": -1.75, "Si": 3.18}}, "run_times": ["r²SCAN+rVV10 relaxation, perturbation theory with a field and Allen–Feldman sums in our DFT code (98 atoms): 350 s on 16 vCPUs (AMD EPYC)."]}